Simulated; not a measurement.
{"material": "amorphous Si₀.₈Hf₀.₂O₂ on InGaAs₂", "family": "amorphous insulators on silicon, germanium and other cubic channels", "design": {"channel": "InGaAs2", "host": "Si", "guest": "Hf", "share": 0.2, "nitrogen": 0}, "what": "one periodic stack of amorphous Si₀.₈Hf₀.₂O₂ and InGaAs₂(001), with two interfaces", "formula": "Ga24Hf10In24As40O112Si40", "method": "A stack is periodic, with two abrupt interfaces on InGaAs₂(001), and has no native oxide, interlayer, hydrogen or fixed charge. Both of the channel's faces end in Ga and In. The insulator has just enough extra anions to take the electrons of the faces' cut bonds. The channel is an unstrained, ordered cell of eight atoms, and not a random alloy. The insulator was melted and quenched between the faces by the learned potential PET-MAD, with every mass set to 25 u, under restraints that keep the channel whole, its back bonds free of anions, the anions apart and the film unpolarised. Then r²SCAN relaxed it for up to about eight steps at one k-point, with the channel's inner planes held, and lined up the two sides by the potentials at their atoms. The insulator's edges are medians over 6 cells of the glass alone, which PET-MAD quenched and r²SCAN relaxed. They are from PBE0 with 1/ε∞ of exact exchange, in one snapshot of PET-MAD's zero-point and 300 K vibrations. The channel's edges are HSE06's at r²SCAN's lattice, with the valence edge raised as spin–orbit coupling raises r²SCAN's. The code is our DFT code, but for the channel's lattice and spin–orbit shift and the glass's ε∞, which are VASP's.", "check_against_measurements": {"summary": "This method failed its check, against internal photoemission from one group on 12 channels and photoemission from seven groups on silicon. Between channels, a change in the insulator's conduction edge over the channel's valence edge was 0.68 eV off (root mean square), where 0.5 was allowed and predicting no change gives 0.70. A change of insulator was 0.69 eV off for electrons, against 0.64, and 0.87 for holes, against 0.92. Without silica, both were about twice as far off as predicting no change. Against internal photoemission, the conduction edges of insulators other than silica lay 0.5 eV too low on silicon, on average, and 0.5 eV too high on germanium. Barriers for holes were 0.7 eV too high on average, and Al₂O₃'s and HfO₂'s on silicon 0.9 to 2.3 eV too high. Nine of the alloy channels weren't compared, SiGe among them. The channel's gap, which the barrier for electrons subtracts, is unchecked, as are the density, the permittivity and the bonds.", "properties": {}}, "caveats": ["The potential feels no long-range field, and it sets where the ions near the interface end up, and so the interface's dipole. Melting eight pairs again in r²SCAN moved their mean barriers by up to 0.7 eV, and the standard errors leave that out.", "A stack has a gap if r²SCAN gives it over 0.3 eV at its one k-point. The others are averaged in, and the mean is unsound if they are the majority.", "By our own rule, a cell is partly crystallised if its cations' strongest Bragg peak is over half a perfect crystal's. Glassy ones have 0.15 to 0.4 of it, and some lie between.", "The hybrid's gaps of these glasses can miss those of real films by about 2 eV either way. Silica's is 9.9 eV against a measured 8.9 (Afanas'ev and Stesmans, 2000)."], "this_stack": {"electron_barrier_ev": 4.208, "hole_barrier_ev": 4.228, "r2scan_gap_at_one_k_point_ev": 0.254}, "mean_of_all_stacks": {"electron_barrier_ev": 4.551, "hole_barrier_ev": 3.884, "percent_with_a_gap": 90.0}, "partly_crystallised": false, "strongest_bragg_peak_of_the_cations": 0.21, "mean_atom_of_the_channel_faces": {"bonds_to_insulator_anions": 2.125, "bonds_to_insulator_cations": 0.062, "bonds_along_the_face": 0.125, "share_with_under_four_bonds": 0.062}, "largest_force_left_ev_angstrom": 0.062, "quench_ps": 13.8, "structure_from_learned_potential": {"lattice_angstrom": [[11.782, 0.0, 0.0], [0.0, 11.782, 0.0], [0.0, 0.0, 33.35]], "sites_fractional": [["Ga", 0.0202, 0.9225, 0.4505], ["In", 0.3073, 0.2865, 0.4476], ["Ga", 0.9981, 0.4746, 0.4439], ["In", 0.2168, 0.7167, 0.444], ["Ga", 0.4982, 0.9867, 0.4347], ["In", 0.7646, 0.271, 0.4405], ["Ga", 0.4426, 0.4724, 0.4444], ["In", 0.7872, 0.7569, 0.4463], ["As", 0.1227, 0.3546, 0.4025], ["As", 0.3941, 0.1335, 0.3971], ["As", 0.1234, 0.8588, 0.391], ["As", 0.3722, 0.6192, 0.3987], ["As", 0.6081, 0.3866, 0.4008], ["As", 0.8926, 0.1246, 0.4018], ["As", 0.6186, 0.8573, 0.3965], ["As", 0.8918, 0.6138, 0.397], ["Ga", 0.9944, 0.2453, 0.3551], ["In", 0.2544, 0.0047, 0.3543], ["Ga", 0.9976, 0.7414, 0.3518], ["In", 0.2392, 0.492, 0.3548], ["Ga", 0.5091, 0.2545, 0.3536], ["In", 0.7504, 0.0037, 0.3578], ["Ga", 0.4985, 0.7476, 0.3536], ["In", 0.7471, 0.502, 0.3548], ["As", 0.1151, 0.125, 0.3091], ["As", 0.385, 0.375, 0.3091], ["As", 0.1151, 0.625, 0.3091], ["As", 0.385, 0.875, 0.3091], ["As", 0.6151, 0.125, 0.3091], ["As", 0.885, 0.375, 0.3091], ["As", 0.6151, 0.625, 0.3091], ["As", 0.885, 0.875, 0.3091], ["Ga", 0.0, 0.0, 0.265], ["In", 0.25, 0.25, 0.265], ["Ga", 0.0, 0.5, 0.265], ["In", 0.25, 0.75, 0.265], ["Ga", 0.5, 0.0, 0.265], ["In", 0.75, 0.25, 0.265], ["Ga", 0.5, 0.5, 0.265], ["In", 0.75, 0.75, 0.265], ["As", 0.1151, 0.375, 0.2208], ["As", 0.385, 0.125, 0.2208], ["As", 0.1151, 0.875, 0.2208], ["As", 0.385, 0.625, 0.2208], ["As", 0.6151, 0.375, 0.2208], ["As", 0.885, 0.125, 0.2208], ["As", 0.6151, 0.875, 0.2208], ["As", 0.885, 0.625, 0.2208], ["Ga", 0.0, 0.25, 0.1766], ["In", 0.25, 0.0, 0.1766], ["Ga", 0.0, 0.75, 0.1766], ["In", 0.25, 0.5, 0.1766], ["Ga", 0.5, 0.25, 0.1766], ["In", 0.75, 0.0, 0.1766], ["Ga", 0.5, 0.75, 0.1766], ["In", 0.75, 0.5, 0.1766], ["As", 0.1151, 0.125, 0.1325], ["As", 0.385, 0.375, 0.1325], ["As", 0.1151, 0.625, 0.1325], ["As", 0.385, 0.875, 0.1325], ["As", 0.6151, 0.125, 0.1325], ["As", 0.885, 0.375, 0.1325], ["As", 0.6151, 0.625, 0.1325], ["As", 0.885, 0.875, 0.1325], ["Ga", 0.9947, 0.0071, 0.0919], ["In", 0.2541, 0.2529, 0.0868], ["Ga", 0.9998, 0.4979, 0.0912], ["In", 0.2665, 0.7353, 0.0884], ["Ga", 0.5025, 0.0012, 0.0874], ["In", 0.7496, 0.2543, 0.0877], ["Ga", 0.4921, 0.5027, 0.0859], ["In", 0.7382, 0.7596, 0.0894], ["As", 0.1152, 0.383, 0.0453], ["As", 0.4029, 0.1351, 0.041], ["As", 0.1283, 0.8839, 0.0565], ["As", 0.374, 0.6151, 0.0339], ["As", 0.6221, 0.3881, 0.0458], ["As", 0.8848, 0.1241, 0.0446], ["As", 0.605, 0.8743, 0.0404], ["As", 0.8695, 0.6153, 0.0541], ["Ga", 0.0181, 0.2356, 0.0057], ["In", 0.2359, 0.0238, 0.011], ["Ga", 0.9881, 0.7587, 0.0297], ["In", 0.2032, 0.5073, 0.9867], ["Ga", 0.5363, 0.2609, 0.9981], ["In", 0.7585, 0.9892, 0.001], ["Ga", 0.5138, 0.7284, 0.9923], ["In", 0.7386, 0.5234, 0.9977], ["Hf", 0.5019, 0.1822, 0.5914], ["O", 0.0631, 0.6761, 0.8034], ["Si", 0.3319, 0.1554, 0.7146], ["Si", 0.0608, 0.9603, 0.8931], ["O", 0.0406, 0.7187, 0.9794], ["Hf", 0.0794, 0.5132, 0.893], ["O", 0.3389, 0.4623, 0.5608], ["O", 0.5587, 0.3075, 0.5576], ["Si", 0.6567, 0.0857, 0.5019], ["Si", 0.8002, 0.4924, 0.7446], ["O", 0.4487, 0.8161, 0.9517], ["Si", 0.6708, 0.3456, 0.8089], ["Si", 0.4429, 0.8309, 0.9038], ["O", 0.7831, 0.0593, 0.5187], ["Hf", 0.1494, 0.3413, 0.8211], ["O", 0.9303, 0.9838, 0.8792], ["O", 0.6505, 0.8883, 0.5783], ["O", 0.3316, 0.1491, 0.9228], ["O", 0.2353, 0.4005, 0.6309], ["O", 0.0551, 0.6717, 0.5439], ["Si", 0.2145, 0.9408, 0.7491], ["O", 0.2862, 0.8481, 0.7237], ["O", 0.316, 0.3569, 0.8151], ["O", 0.835, 0.0135, 0.6762], ["Si", 0.3472, 0.8734, 0.5107], ["O", 0.4938, 0.7645, 0.7431], ["Hf", 0.0541, 0.4429, 0.6045], ["O", 0.3544, 0.9505, 0.4679], ["Si", 0.818, 0.3129, 0.878], ["Hf", 0.0241, 0.1198, 0.7558], ["O", 0.6381, 0.051, 0.7043], ["O", 0.463, 0.4563, 0.7467], ["O", 0.0844, 0.603, 0.6146], ["O", 0.8614, 0.8576, 0.6074], ["O", 0.3367, 0.7493, 0.8865], ["O", 0.1215, 0.0825, 0.896], ["O", 0.3827, 0.2531, 0.7442], ["O", 0.6553, 0.4543, 0.5021], ["O", 0.2253, 0.429, 0.7096], ["O", 0.9187, 0.529, 0.7674], ["Si", 0.7233, 0.9495, 0.6927], ["Hf", 0.3037, 0.5149, 0.7513], ["O", 0.2163, 0.895, 0.7946], ["Si", 0.9233, 0.3191, 0.687], ["O", 0.6809, 0.8688, 0.656], ["O", 0.287, 0.1681, 0.4925], ["O", 0.7485, 0.242, 0.912], ["O", 0.4991, 0.6367, 0.5855], ["O", 0.8894, 0.08, 0.7866], ["Si", 0.9026, 0.3348, 0.5283], ["O", 0.1444, 0.3383, 0.8814], ["Si", 0.8443, 0.6434, 0.9115], ["Si", 0.3003, 0.6206, 0.9005], ["Si", 0.8807, 0.0922, 0.5504], ["O", 0.884, 0.6785, 0.492], ["Si", 0.6711, 0.7497, 0.86], ["O", 0.2213, 0.5879, 0.861], ["O", 0.7511, 0.8577, 0.8675], ["O", 0.7361, 0.607, 0.7308], ["O", 0.086, 0.9733, 0.7365], ["O", 0.6615, 0.7277, 0.8125], ["O", 0.9096, 0.374, 0.4799], ["O", 0.8872, 0.2308, 0.8472], ["O", 0.3497, 0.2472, 0.5917], ["O", 0.1511, 0.3488, 0.567], ["O", 0.8696, 0.9113, 0.4481], ["O", 0.6542, 0.6378, 0.4526], ["Si", 0.6606, 0.3889, 0.5455], ["Hf", 0.1925, 0.7588, 0.8272], ["Si", 0.7957, 0.9774, 0.8813], ["O", 0.4239, 0.35, 0.8837], ["Si", 0.614, 0.5846, 0.4934], ["Si", 0.5673, 0.1544, 0.6858], ["O", 0.5524, 0.1277, 0.9042], ["O", 0.4032, 0.5413, 0.9165], ["O", 0.7107, 0.6933, 0.6083], ["O", 0.8706, 0.2213, 0.6578], ["O", 0.2757, 0.3738, 0.947], ["Hf", 0.3755, 0.6186, 0.5476], ["O", 0.9686, 0.9847, 0.5541], ["O", 0.853, 0.3748, 0.99], ["O", 0.1997, 0.6067, 0.933], ["O", 0.7269, 0.383, 0.8518], ["Si", 0.4706, 0.3411, 0.7215], ["O", 0.2414, 0.2189, 0.6845], ["O", 0.3093, 0.6839, 0.7831], ["Si", 0.9285, 0.4012, 0.9511], ["O", 0.145, 0.4789, 0.7787], ["O", 0.7195, 0.2228, 0.7953], ["O", 0.0819, 0.7968, 0.4802], ["O", 0.2772, 0.063, 0.7437], ["O", 0.148, 0.1511, 0.9843], ["O", 0.5948, 0.1878, 0.6402], ["Si", 0.359, 0.7407, 0.7398], ["Si", 0.4014, 0.4021, 0.9275], ["O", 0.0005, 0.3917, 0.6569], ["O", 0.5734, 0.075, 0.5431], ["O", 0.4724, 0.5641, 0.4932], ["O", 0.6482, 0.6632, 0.5316], ["O", 0.1211, 0.0338, 0.4659], ["O", 0.536, 0.3317, 0.8152], ["Si", 0.9657, 0.8163, 0.9581], ["O", 0.6335, 0.6484, 0.9776], ["Si", 0.7285, 0.8289, 0.6126], ["O", 0.899, 0.8723, 0.9972], ["Si", 0.9817, 0.9218, 0.5976], ["Hf", 0.1727, 0.2164, 0.9267], ["O", 0.672, 0.4881, 0.5798], ["O", 0.8351, 0.5431, 0.9448], ["O", 0.8222, 0.1036, 0.5956], ["Si", 0.0163, 0.684, 0.4981], ["O", 0.0475, 0.9116, 0.9389], ["Si", 0.2769, 0.3592, 0.5843], ["O", 0.436, 0.1091, 0.688], ["O", 0.989, 0.248, 0.7214], ["O", 0.0822, 0.8302, 0.5994], ["Si", 0.1212, 0.7042, 0.5848], ["Si", 0.5354, 0.9528, 0.5663], ["O", 0.4978, 0.3594, 0.9579], ["Si", 0.2386, 0.0434, 0.4888], ["O", 0.3325, 0.6332, 0.7116], ["O", 0.9473, 0.4295, 0.5591], ["O", 0.0214, 0.4641, 0.8346], ["O", 0.7349, 0.8691, 0.7316], ["O", 0.9612, 0.6253, 0.8867], ["O", 0.4613, 0.8688, 0.5375], ["O", 0.5855, 0.2685, 0.7139], ["O", 0.7448, 0.0212, 0.9262], ["O", 0.405, 0.161, 0.8472], ["O", 0.1192, 0.8614, 0.8669], ["O", 0.5502, 0.7803, 0.88], ["Si", 0.0298, 0.546, 0.7946], ["O", 0.4146, 0.3595, 0.6764], ["O", 0.7434, 0.0656, 0.849], ["Si", 0.6341, 0.62, 0.5779], ["O", 0.6037, 0.9865, 0.4748], ["O", 0.2565, 0.6988, 0.5773], ["O", 0.9085, 0.3914, 0.9013], ["O", 0.1102, 0.1989, 0.7967], ["O", 0.3183, 0.7425, 0.5002], ["O", 0.4141, 0.9597, 0.8892], ["O", 0.0869, 0.584, 0.4715], ["O", 0.0072, 0.2742, 0.952], ["O", 0.6419, 0.154, 0.9763], ["O", 0.0442, 0.4798, 0.9516], ["Si", 0.8123, 0.1461, 0.8181], ["Hf", 0.6551, 0.7379, 0.7539], ["Si", 0.668, 0.142, 0.9286], ["O", 0.4642, 0.0137, 0.6004], ["O", 0.6497, 0.2055, 0.4803], ["Si", 0.4216, 0.2979, 0.839], ["O", 0.7332, 0.6456, 0.8829], ["O", 0.0, 0.0269, 0.6297], ["O", 0.8629, 0.7705, 0.9305], ["O", 0.2503, 0.959, 0.5284], ["Si", 0.2752, 0.3522, 0.6745], ["O", 0.9507, 0.2047, 0.5355], ["Si", 0.8815, 0.0947, 0.6402], ["O", 0.7723, 0.3122, 0.5416], ["O", 0.8319, 0.4037, 0.709], ["O", 0.7102, 0.4361, 0.776], ["Si", 0.422, 0.0986, 0.8911]]}, "structure_after_r2scan": {"lattice_angstrom": [[11.782, 0.0, 0.0], [0.0, 11.782, 0.0], [0.0, 0.0, 33.35]], "sites_fractional": [["Ga", 0.0246, 0.926, 0.4484], ["In", 0.3049, 0.2901, 0.449], ["Ga", 0.9946, 0.4823, 0.4426], ["In", 0.2132, 0.7161, 0.4436], ["Ga", 0.4952, 0.9916, 0.4333], ["In", 0.7567, 0.2973, 0.4464], ["Ga", 0.437, 0.4734, 0.4455], ["In", 0.7831, 0.7636, 0.4449], ["As", 0.1196, 0.3556, 0.4037], ["As", 0.3923, 0.1393, 0.3972], ["As", 0.1292, 0.8603, 0.389], ["As", 0.3719, 0.6205, 0.3977], ["As", 0.6038, 0.3931, 0.3989], ["As", 0.8659, 0.1442, 0.3999], ["As", 0.6134, 0.8564, 0.3974], ["As", 0.8911, 0.619, 0.3966], ["Ga", 0.9973, 0.2459, 0.3557], ["In", 0.2586, 0.0089, 0.3538], ["Ga", 0.9991, 0.7435, 0.3516], ["In", 0.2379, 0.4903, 0.3549], ["Ga", 0.509, 0.255, 0.353], ["In", 0.7459, 0.9969, 0.3576], ["Ga", 0.4974, 0.7467, 0.3529], ["In", 0.7495, 0.5033, 0.354], ["As", 0.1151, 0.125, 0.3091], ["As", 0.385, 0.375, 0.3091], ["As", 0.1151, 0.625, 0.3091], ["As", 0.385, 0.875, 0.3091], ["As", 0.6151, 0.125, 0.3091], ["As", 0.885, 0.375, 0.3091], ["As", 0.6151, 0.625, 0.3091], ["As", 0.885, 0.875, 0.3091], ["Ga", 0.0, 0.0, 0.265], ["In", 0.25, 0.25, 0.265], ["Ga", 0.0, 0.5, 0.265], ["In", 0.25, 0.75, 0.265], ["Ga", 0.5, 0.0, 0.265], ["In", 0.75, 0.25, 0.265], ["Ga", 0.5, 0.5, 0.265], ["In", 0.75, 0.75, 0.265], ["As", 0.1151, 0.375, 0.2208], ["As", 0.385, 0.125, 0.2208], ["As", 0.1151, 0.875, 0.2208], ["As", 0.385, 0.625, 0.2208], ["As", 0.6151, 0.375, 0.2208], ["As", 0.885, 0.125, 0.2208], ["As", 0.6151, 0.875, 0.2208], ["As", 0.885, 0.625, 0.2208], ["Ga", 0.0, 0.25, 0.1766], ["In", 0.25, 0.0, 0.1766], ["Ga", 0.0, 0.75, 0.1766], ["In", 0.25, 0.5, 0.1766], ["Ga", 0.5, 0.25, 0.1766], ["In", 0.75, 0.0, 0.1766], ["Ga", 0.5, 0.75, 0.1766], ["In", 0.75, 0.5, 0.1766], ["As", 0.1151, 0.125, 0.1325], ["As", 0.385, 0.375, 0.1325], ["As", 0.1151, 0.625, 0.1325], ["As", 0.385, 0.875, 0.1325], ["As", 0.6151, 0.125, 0.1325], ["As", 0.885, 0.375, 0.1325], ["As", 0.6151, 0.625, 0.1325], ["As", 0.885, 0.875, 0.1325], ["Ga", 0.9984, 0.0029, 0.0912], ["In", 0.2562, 0.2498, 0.0868], ["Ga", 0.9992, 0.4977, 0.0901], ["In", 0.263, 0.7373, 0.0877], ["Ga", 0.503, 0.0002, 0.0873], ["In", 0.7503, 0.2547, 0.0879], ["Ga", 0.4921, 0.5028, 0.0853], ["In", 0.7416, 0.7557, 0.0882], ["As", 0.1143, 0.3748, 0.0446], ["As", 0.4077, 0.1362, 0.0404], ["As", 0.1269, 0.8818, 0.0521], ["As", 0.3688, 0.612, 0.0338], ["As", 0.6277, 0.3928, 0.0458], ["As", 0.8864, 0.1217, 0.0454], ["As", 0.6008, 0.8706, 0.0406], ["As", 0.8715, 0.6129, 0.0503], ["Ga", 0.0296, 0.2173, 0.0061], ["In", 0.2494, 0.0163, 0.0081], ["Ga", 0.9855, 0.7586, 0.0238], ["In", 0.2061, 0.4931, 0.9859], ["Ga", 0.5429, 0.2636, 0.9988], ["In", 0.7512, 0.9936, 0.0037], ["Ga", 0.5042, 0.7279, 0.9916], ["In", 0.7361, 0.5262, 0.9927], ["Hf", 0.4923, 0.1839, 0.5896], ["O", 0.0642, 0.6809, 0.8032], ["Si", 0.3089, 0.1659, 0.7129], ["Si", 0.0472, 0.9651, 0.889], ["O", 0.0301, 0.7305, 0.9719], ["Hf", 0.068, 0.5134, 0.8941], ["O", 0.3358, 0.4677, 0.557], ["O", 0.5551, 0.3089, 0.5569], ["Si", 0.6529, 0.0921, 0.5004], ["Si", 0.8018, 0.499, 0.7431], ["O", 0.444, 0.8127, 0.9489], ["Si", 0.6712, 0.3548, 0.8066], ["Si", 0.4374, 0.8212, 0.9009], ["O", 0.7817, 0.0673, 0.5153], ["Hf", 0.1501, 0.3466, 0.8221], ["O", 0.92, 0.9754, 0.8699], ["O", 0.6482, 0.8906, 0.5759], ["O", 0.3243, 0.1355, 0.9173], ["O", 0.233, 0.4114, 0.6268], ["O", 0.0504, 0.6795, 0.5433], ["Si", 0.2029, 0.9446, 0.7506], ["O", 0.2895, 0.8668, 0.7249], ["O", 0.3163, 0.3476, 0.8192], ["O", 0.821, 0.0264, 0.673], ["Si", 0.3444, 0.8762, 0.509], ["O", 0.4938, 0.7691, 0.7393], ["Hf", 0.0527, 0.4517, 0.6034], ["O", 0.3509, 0.9556, 0.4667], ["Si", 0.8109, 0.3185, 0.8771], ["Hf", 0.0294, 0.1222, 0.7543], ["O", 0.6206, 0.0501, 0.7017], ["O", 0.4478, 0.4629, 0.7457], ["O", 0.0818, 0.6119, 0.614], ["O", 0.858, 0.863, 0.6058], ["O", 0.3247, 0.7438, 0.8855], ["O", 0.1074, 0.088, 0.8901], ["O", 0.3592, 0.2633, 0.7426], ["O", 0.653, 0.4536, 0.5007], ["O", 0.2145, 0.446, 0.7047], ["O", 0.9194, 0.5331, 0.7669], ["Si", 0.7138, 0.9563, 0.6898], ["Hf", 0.2924, 0.5302, 0.7469], ["O", 0.2173, 0.9026, 0.7963], ["Si", 0.9234, 0.3223, 0.6851], ["O", 0.6754, 0.8724, 0.6534], ["O", 0.2874, 0.1705, 0.4939], ["O", 0.7327, 0.2512, 0.9094], ["O", 0.4977, 0.6425, 0.5834], ["O", 0.8922, 0.0913, 0.7844], ["Si", 0.9001, 0.3409, 0.5287], ["O", 0.1373, 0.338, 0.8823], ["Si", 0.8393, 0.6578, 0.9075], ["Si", 0.2929, 0.6124, 0.8993], ["Si", 0.8771, 0.0984, 0.5483], ["O", 0.8798, 0.6937, 0.4916], ["Si", 0.6601, 0.7537, 0.8556], ["O", 0.2125, 0.5822, 0.8602], ["O", 0.7145, 0.8738, 0.8666], ["O", 0.7411, 0.6143, 0.7277], ["O", 0.0703, 0.9604, 0.7403], ["O", 0.6562, 0.7379, 0.8076], ["O", 0.903, 0.3816, 0.48], ["O", 0.8827, 0.2352, 0.8476], ["O", 0.3419, 0.2521, 0.5884], ["O", 0.1452, 0.3578, 0.5638], ["O", 0.8759, 0.9158, 0.4393], ["O", 0.6569, 0.635, 0.4507], ["Si", 0.6566, 0.3906, 0.5449], ["Hf", 0.1924, 0.7631, 0.8283], ["Si", 0.7858, 0.9832, 0.8767], ["O", 0.4362, 0.3379, 0.885], ["Si", 0.614, 0.5855, 0.4917], ["Si", 0.5471, 0.1554, 0.6861], ["O", 0.5475, 0.1171, 0.9073], ["O", 0.3981, 0.5342, 0.914], ["O", 0.7098, 0.6963, 0.6063], ["O", 0.8654, 0.232, 0.6541], ["O", 0.2791, 0.363, 0.9458], ["Hf", 0.3736, 0.625, 0.5459], ["O", 0.964, 0.9905, 0.5524], ["O", 0.8391, 0.3745, 0.985], ["O", 0.1958, 0.5965, 0.9331], ["O", 0.7281, 0.3935, 0.8492], ["Si", 0.4547, 0.3462, 0.7211], ["O", 0.2289, 0.2322, 0.6802], ["O", 0.3078, 0.6942, 0.7811], ["Si", 0.9327, 0.3792, 0.9513], ["O", 0.1457, 0.4841, 0.7789], ["O", 0.7251, 0.2357, 0.7918], ["O", 0.081, 0.8035, 0.4794], ["O", 0.2376, 0.0797, 0.7408], ["O", 0.1566, 0.1439, 0.982], ["O", 0.5728, 0.1924, 0.6406], ["Si", 0.3577, 0.7531, 0.7382], ["Si", 0.4046, 0.3967, 0.927], ["O", 0.0026, 0.396, 0.6556], ["O", 0.5715, 0.0778, 0.5416], ["O", 0.4724, 0.5686, 0.4923], ["O", 0.6499, 0.6639, 0.5296], ["O", 0.1208, 0.0405, 0.4644], ["O", 0.537, 0.3345, 0.8136], ["Si", 0.951, 0.8299, 0.954], ["O", 0.6197, 0.6447, 0.9765], ["Si", 0.7256, 0.8321, 0.6106], ["O", 0.8859, 0.8738, 0.9951], ["Si", 0.9775, 0.9288, 0.5962], ["Hf", 0.1716, 0.2095, 0.9237], ["O", 0.6671, 0.4909, 0.5785], ["O", 0.8237, 0.5672, 0.9419], ["O", 0.8153, 0.1107, 0.5927], ["Si", 0.0124, 0.6933, 0.4976], ["O", 0.0265, 0.9322, 0.936], ["Si", 0.2717, 0.3657, 0.5805], ["O", 0.4158, 0.1102, 0.6902], ["O", 0.9895, 0.2436, 0.7173], ["O", 0.0798, 0.8389, 0.5982], ["Si", 0.1186, 0.7124, 0.5838], ["Si", 0.5331, 0.9554, 0.5643], ["O", 0.4999, 0.3626, 0.9592], ["Si", 0.2378, 0.0467, 0.4881], ["O", 0.3229, 0.6509, 0.7085], ["O", 0.9417, 0.4368, 0.5593], ["O", 0.018, 0.4679, 0.8345], ["O", 0.7335, 0.8776, 0.7287], ["O", 0.9607, 0.6335, 0.8858], ["O", 0.4599, 0.8718, 0.5349], ["O", 0.5661, 0.2674, 0.7152], ["O", 0.7513, 0.0313, 0.9224], ["O", 0.4189, 0.154, 0.8449], ["O", 0.1142, 0.8627, 0.8672], ["O", 0.5351, 0.7573, 0.8757], ["Si", 0.0291, 0.5507, 0.7949], ["O", 0.4051, 0.3672, 0.6753], ["O", 0.7374, 0.0736, 0.8443], ["Si", 0.6323, 0.6235, 0.5761], ["O", 0.6031, 0.9935, 0.4724], ["O", 0.2536, 0.7048, 0.5754], ["O", 0.9031, 0.3915, 0.9026], ["O", 0.1041, 0.2103, 0.796], ["O", 0.3165, 0.7452, 0.4981], ["O", 0.4162, 0.9498, 0.8846], ["O", 0.0813, 0.5912, 0.471], ["O", 0.0022, 0.2561, 0.9523], ["O", 0.6475, 0.1546, 0.9762], ["O", 0.0395, 0.4681, 0.9529], ["Si", 0.8124, 0.155, 0.8156], ["Hf", 0.6554, 0.7442, 0.7497], ["Si", 0.667, 0.1432, 0.9278], ["O", 0.4591, 0.0147, 0.598], ["O", 0.6401, 0.2137, 0.4803], ["Si", 0.428, 0.2926, 0.8394], ["O", 0.737, 0.6556, 0.875], ["O", 0.9922, 0.0348, 0.6281], ["O", 0.8531, 0.7895, 0.9234], ["O", 0.2469, 0.9601, 0.5272], ["Si", 0.2664, 0.3647, 0.6713], ["O", 0.949, 0.211, 0.5344], ["Si", 0.8735, 0.1041, 0.6375], ["O", 0.7696, 0.3154, 0.5411], ["O", 0.8353, 0.407, 0.7086], ["O", 0.706, 0.4474, 0.7735], ["Si", 0.4238, 0.0883, 0.8884]]}, "definitions": "The barrier for holes is the channel's valence edge less the insulator's, and that for electrons is the insulator's conduction edge less the channel's. By our own rule, the glass's valence edge passes over one filled level for every 20 anions, which in oxides usually puts it 0.2 to 0.7 eV under the highest, and with nitrogen can put it further. Its conduction edge passes over up to as many empty levels that are spread over fewer than ten atoms.", "run_times": ["r²SCAN and HSE06 on the channel's crystal in our DFT code (8 atoms): 279 s on 16 vCPUs (AMD EPYC).", "melt, quench and vibrations of the glass with PET-MAD, 6 runs (105 atoms): 878 to 936 s each on 4 vCPUs (Intel Xeon).", "r²SCAN relaxation of the glass in our DFT code, 6 runs (105 atoms): 92 to 231 s each on 16 vCPUs (AMD EPYC, Intel Xeon).", "levels of the glass in our DFT code, once with HSE06 and twice with dielectric-dependent PBE0, 6 runs (105 atoms): 227 to 608 s each on 16 vCPUs (AMD EPYC, Intel Xeon).", "melt and quench of the insulator on the channel with PET-MAD, 10 runs (250 atoms): 634 to 1,808 s each on 16 vCPUs (AMD EPYC, Intel Xeon).", "r²SCAN relaxation of the stack in our DFT code, 10 runs (250 atoms): 285 to 564 s each on 16 vCPUs (AMD EPYC, Intel Xeon)."]}